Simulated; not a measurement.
{"formula": "NbO2", "space_group": "I4_1/a", "property": "elastic stiffness", "method": {"name": "r²SCAN, from the stresses under strains of about 1% with the atoms relaxed, at 0 K", "program": "dft", "known_error": "In our tests of r²SCAN on semiconductors and insulators without moments, the bulk modulus was typically 6% from the measured one (167 crystals), and the shear modulus 4%, mostly too high (57)."}, "notes": ["The constants are the independent ones, in Voigt's notation, with x along a and y in the plane of a and b.", "The first three moduli are a polycrystal's, as Hill's means of Reuss's and Voigt's bounds, and they give the sound speeds and the Debye temperature. The hydrostatic bulk modulus is a single crystal's, in the limit of zero pressure. The minimum conductivity is Cahill's estimate of what vibrations alone would carry in the same solid fully disordered, at high temperature, and isn't the crystal's.", "An elastically stable crystal can still have unstable vibrations.", "The remaining notes are on the crystal's structure and ground state.", "A crystal with this formula and space group has been made, but this one began from another, predicted structure, and needn't have the same arrangement of atoms."], "values": {"bulk_modulus_GPa": 229, "shear_modulus_GPa": 88.9, "young_modulus_GPa": 236, "poisson_ratio": 0.33, "elastically_stable": true, "elastic_constants_GPa": {"C11": 307, "C12": 192, "C13": 169, "C33": 399, "C44": 95.4, "C66": 105, "C16": -4.6}, "density_g_per_cm3": 5.9, "hydrostatic_bulk_modulus_GPa": 229, "bulk_modulus_bounds_GPa": [229, 230], "shear_modulus_bounds_GPa": [86.6, 91.3], "universal_anisotropy_index": 0.28, "bulk_over_shear_modulus": 2.58, "young_moduli_along_x_y_z_GPa": [173, 173, 284], "linear_compressibilities_along_x_y_z_per_TPa": [1.62, 1.62, 1.14], "longitudinal_sound_speed_km_per_s": 7.68, "transverse_sound_speed_km_per_s": 3.88, "mean_sound_speed_km_per_s": 4.35, "debye_temperature_K": 570, "minimum_lattice_thermal_conductivity_W_per_m_K": 1.7}, "measured": ["Measured on NbO2 (low-temperature phase (distorted rutile), I41/a): Debye temperature 596 K (from elastic constants).", "Measured on NbO2 (tetragonal, I41/a): Debye temperature 594.8 K (296 K, from elastic constants, Hill average of measured single-crystal constants).", "Measured on NbO2 (tetragonal, I41/a): Poisson's ratio 0.319 (296 K, Hill average from single-crystal constants, ultrasonic pulse).", "Measured on NbO2 (tetragonal, I41/a): Poisson's ratio 0.318 (298 K, Hill average from single-crystal constants, ultrasonic pulse).", "Measured on NbO2 (distorted rutile (alpha), I41/a): bulk modulus 236 GPa (single crystal, ultrasonic measurements).", "Measured on NbO2 (distorted rutile (alpha), I41/a): bulk modulus 230 GPa (powder, equation of state from x-ray diffraction).", "Measured on NbO2 (tetragonal, I41/a): bulk modulus 235.8 GPa (298 K, adiabatic, Hill average from single-crystal constants, ultrasonic pulse).", "Measured on NbO2 (tetragonal, I41/a): density 5.9 g/cm³ (theoretical density).", "Measured on NbO2 (tetragonal, I41/a): longitudinal speed of sound 7.832 km/s (296 K, Hill average from single-crystal constants, ultrasonic pulse).", "Measured on NbO2 (tetragonal, I41/a): longitudinal speed of sound 7.877 km/s (298 K, Hill average from single-crystal constants, ultrasonic pulse).", "Measured on NbO2 (tetragonal, I41/a): shear modulus 97.19 GPa (296 K, Hill average from single-crystal constants, ultrasonic pulse).", "Measured on NbO2 (tetragonal, I41/a): shear modulus 97.7 GPa (298 K, Hill average from single-crystal constants, ultrasonic pulse).", "Measured on NbO2 (tetragonal, I41/a): transverse speed of sound 4.069 km/s (298 K, Hill average from single-crystal constants, ultrasonic pulse).", "Measured on NbO2 (tetragonal, I41/a): transverse speed of sound 4.041 km/s (296 K, Hill average from single-crystal constants, ultrasonic pulse)."], "structure": {"origin_choice": 2, "cell": {"a": 9.688, "c": 5.991}, "sites": [["Nb", "16f", 0.0115, 0.0078, 0.2767], ["O", "16f", 0.1027, 0.4012, 0.0078], ["O", "16f", 0.1094, 0.3851, 0.4868]], "relaxed_in": "r²SCAN", "starting_structure": "a calculated one from the Open Quantum Materials Database"}, "ground_state": {"method": "r²SCAN", "program": "dft", "energy_above_hull_meV_per_atom": 0, "magnetic_order": "none"}, "notes_on_the_results": {"notes": ["The remaining notes are on the crystal's structure and ground state.", "At its size, the gap in r²SCAN is typically 20 to 40% too narrow, by our tests, and can be under half the real one."]}, "run_times": {"this_property": ["r²SCAN relaxation in a fixed cell for the elastic constants, 5 runs (24 atoms, 180 k-points): from 10 s (1 step) to 81 s (8 steps) on 16 vCPUs (AMD EPYC), summing to 4.2 min.", "r²SCAN single point for the elastic constants (24 atoms, 180 k-points): 7 s on 16 vCPUs (AMD EPYC).", "Together these used 69 vCPU-minutes."]}}